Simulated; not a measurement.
{"formula": "LiCaSi2", "space_group": "Pnma", "property": "relaxed structure and formation energy", "method": {"name": "r²SCAN", "program": "dft", "known_error": "On alloys and other crystals with few anions or none in our tests, it missed measured formation enthalpies by 0.05 eV per atom and volumes by 1.5% on average. Its competing phases and elements may have used one too. Put on one zero, their energies agreed within 0.13 meV per atom in nine of ten, but about one magnetic run in fifty ended in another state."}, "notes": ["A learned potential took the relaxation's first steps, and DFT finished it. No distortion of lower symmetry was looked for, except any that an order of spins or orbitals brings, so the crystal may be unstable against one.", "The hull is built from a list of measured and predicted phases of these elements, in the same method. Most of those were relaxed by a learned potential and then loosely by DFT, which in a few left the potential's cell as it was.", "The states at the Fermi level are averaged over about 0.1 eV.", "A label such as Si1 counts that element's sites, in the structure's order.", "The formation energy is relative to bcc Li, fcc Ca and diamond Si.", "Our list of phases has no other structure of this formula, so none was compared."], "values": {"formation_energy_eV_per_atom": -0.453, "energy_above_hull_meV_per_atom": 0, "cohesive_energy_eV_per_atom": 3.7, "band_gap_eV": 0.0, "states_at_fermi_level_per_eV_per_atom": 0.35, "unenhanced_sommerfeld_coefficient_mJ_per_K2_per_mol_of_atoms": 0.82, "density_g_per_cm3": 2.13, "volume_Å3_per_atom": 20.1, "magnetic_order": "none", "dimensions_of_bonding": 3, "is_polar": false, "nearest_neighbours_Å": {"Si–Si": 2.35, "Li–Si": 2.65, "Ca–Si": 3.08}, "neighbours": {"Li": "5 Si at 2.65 to 2.72 Å, 2 Li at 3.05 Å and 4 Ca (2 at 3.45 and 2 at 3.50 Å)", "Ca": "9 Si at 3.08 to 3.30 Å and 4 Li (2 at 3.45 and 2 at 3.50 Å)", "Si1": "2 Si at 2.35 Å (108° apart), 3 Li (1 at 2.66 and 2 at 2.68 Å) and 4 Ca (2 at 3.08, 1 at 3.24 and 1 at 3.27 Å)", "Si2": "2 Si at 2.35 Å (108° apart), 2 Li at 2.65 and 2.72 Å and 5 Ca (2 at 3.08, 2 at 3.20 and 1 at 3.30 Å)"}, "shortest_distances_of_other_pairs_Å": {"Ca–Ca": 3.8}, "lowest_mixture_of_other_formulas": [{"formula": "LiCa2Si3", "space_group": "Pnnm", "share_of_atoms": 0.75, "formation_energy_eV_per_atom": -0.516, "structure_is_from": "the Materials Project"}, {"formula": "LiSi", "space_group": "I4_1/a", "share_of_atoms": 0.25, "formation_energy_eV_per_atom": -0.207, "structure_is_from": "the Materials Project"}], "energy_above_that_mixture_meV_per_atom": -14}, "measured": ["Measured at an unlisted temperature: a = 7.980 Å, b = 3.800 Å and c = 10.690 Å (Zeitschrift für Naturforschung B 26, 534, 1971; COD 7222878). The relaxed volume is 0.8% smaller. In the measured cell, the relaxed fractional coordinates put every atom within 0.03 Å of its measured place.", "Measured: volume 20.26 Å³/atom (diffraction)."], "structure": {"cell": {"a": 7.953, "b": 3.802, "c": 10.638}, "sites": [["Li", "4c", 0.0011, 0.25, 0.1119], ["Ca", "4c", 0.3671, 0.25, 0.8641], ["Si", "4c", 0.2688, 0.25, 0.5685], ["Si", "4c", 0.3328, 0.25, 0.1734]], "relaxed_in": "r²SCAN", "before_relaxation": {"source": "a measured one from the Crystallography Open Database", "space_group": "Pnma", "cell": {"a": 7.98, "b": 3.8, "c": 10.69}, "sites": [["Li", "4c", 0.002, 0.25, 0.113], ["Ca", "4c", 0.365, 0.25, 0.864], ["Si", "4c", 0.27, 0.25, 0.569], ["Si", "4c", 0.336, 0.25, 0.174]]}}, "notes_on_the_results": {"notes": ["The relaxed crystal is itself among the listed phases, one from the Materials Project, and the Materials Project or the COD lists a sample in its space group.", "No moments survive from a start with parallel spins."]}, "run_times": {"relaxation_and_ground_state": ["r²SCAN single point, 2 runs (16 atoms): 10 s (120 k-points, light settings) and 16 s (36 k-points, spin-polarised) on 4 vCPUs (AMD EPYC).", "r²SCAN single point, 2 runs (16 atoms): 8 s (300 k-points) and 8 s (120 k-points, spin-polarised, light settings) on 16 vCPUs (AMD EPYC).", "r²SCAN relaxation (16 atoms, 120 k-points, 8 steps): 20 s on 16 vCPUs (AMD EPYC).", "r²SCAN single point with band energies (16 atoms, 144 k-points, bands at 162 k-points): 11 s on 16 vCPUs (AMD EPYC).", "Together these used 14 vCPU-minutes."]}}